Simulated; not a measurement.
{"formula": "La2Be2O5", "space_group": "C2/c", "property": "effective masses", "method": {"name": "r²SCAN without spin–orbit coupling or phonons, as the bare bands' conductivity masses, averaged over each edge's carriers at 300 K", "program": "The DFT code and BoltzTraP2 26.3.1", "known_error": "In our tests against HSE06 with spin–orbit coupling, r²SCAN's mean masses were 8% off for the electrons of 12 semiconductors and 13% off for the holes of nine, which were mostly too light."}, "notes": ["A carrier's mass is the harmonic mean over directions.", "The distance to the next band is the least at one k-point, among the states within 0.1 eV of the edge.", "Coordinates of k are in the reciprocal axes of the conventional cell.", "The remaining notes are on the crystal's structure and ground state.", "The gap in r²SCAN is typically 20 to 30% too narrow, by our tests."], "structure": {"cell": {"a": 7.533, "b": 7.35, "c": 7.432, "beta": 91.55}, "sites": [["La", "8f", 0.2369, 0.4646, 0.6957], ["Be", "8f", 0.0306, 0.2175, 0.9696], ["O", "4a", 0, 0, 0], ["O", "4c", 0.25, 0.25, 0], ["O", "4e", 0, 0.7492, 0.25], ["O", "8f", 0.0982, 0.3434, 0.4167]], "relaxed_in": "r²SCAN", "starting_structure": "a calculated one from the Materials Project"}, "values": {"electron_mass_mₑ": 2.3, "electron_masses_by_direction_mₑ": {"at 14° from [101]": 1.4, "at 15° from [10−1]": 2.5, "along b": 4.8}, "electron_density_of_states_mass_mₑ": 4.1, "effective_density_of_conduction_states_at_300_K_per_cm3": 2e+20, "conduction_bottom_at": "zone-boundary point k = (0.5, 0.5, 0)", "distance_to_the_next_conduction_band_eV": 0.22, "hole_mass_mₑ": 1.6, "hole_masses_by_direction_mₑ": {"at 5° from [101]": 0.78, "at 4° from [10−1]": 2.2, "along b": 10}, "hole_density_of_states_mass_mₑ": 2.3, "effective_density_of_valence_states_at_300_K_per_cm3": 8.7e+19, "valence_top_at": "Γ", "distance_to_the_next_valence_band_eV": 0.15}, "ground_state": {"method": "r²SCAN", "program": "dft", "energy_above_hull_meV_per_atom": 10, "magnetic_order": "none"}, "run_times": {"this_property": ["r²SCAN single point with band energies, 5 runs (18 atoms, 45 k-points): from 8 s (bands at 78 k-points) to 21 s (bands at 320 k-points) on 16 vCPUs (AMD EPYC), summing to 85 s.", "BoltzTraP2, band interpolation and Boltzmann transport (18 atoms, 8 bands, 600 irreducible k-points): 9 s on 4 vCPUs (Intel Xeon).", "Together these used 23 vCPU-minutes."]}}